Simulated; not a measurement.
{"formula": "Cu8Al2Si", "space_group": "C2/m", "property": "orbital make-up of the electronic states", "method": {"name": "r²SCAN, with Löwdin's projections of the states", "program": "our DFT code", "known_error": "In our tests on 61 crystals, our DFT code and VASP agreed within 0.05 eV on a centre and 1 point on a share nine times in ten, but another choice of orbitals often changes a share by 10 to 60% of itself, and typically moves a centre by 0.1 eV, or by 0.3 for an early metal's d and 0.7 for a metal's p."}, "notes": ["Our DFT code projects the states on free atoms' orbitals, made orthogonal by Löwdin's method, and our own script averages over energy, so counts and shares are approximate.", "A shell's centre is the mean energy of the middle 80% of its filled states, over all its element's atoms, and its marks are the means around their 10% and 90% points. Its count includes its share of the bonds, so a formally empty shell has one too.", "Energies are from the Fermi level, and states are counted down to −12 eV, or −17 for Al 3p and Si 3p. A shell may have gaps between its marks, so its centre is a mean and needn't be a level. Weight in a distant band can pull a mark far out, and the centre too.", "Densities of states are of both spins, and are converged to about 5%, except beside narrow peaks and in dips. Those at the Fermi level are averaged over about 0.1 eV, so beside a steep edge they take in its tail.", "The rest of the states lies in shells that aren't named, such as most elements' outer s, or in no orbital, as between the atoms. Most metals' empty p shells aren't projected on, so their neighbours' counts and shares take in part of that weight."], "structure": {"cell": {"a": 12.863, "b": 3.713, "c": 5.785, "beta": 107.32}, "sites": [["Cu", "4i", 0.0907, 0, 0.442], ["Cu", "4i", 0.1763, 0, 0.9072], ["Cu", "4i", 0.3601, 0, 0.8189], ["Cu", "4i", 0.4605, 0, 0.27], ["Al", "4i", 0.281, 0, 0.354], ["Si", "2a", 0, 0, 0]], "relaxed_in": "r²SCAN", "starting_structure": "a calculated one from the Alexandria database"}, "values": {"filled_shells": {"Cu 3d": {"electrons_per_atom": 9.7, "centre_eV": -3.67, "lower_mark_eV": -5.1, "upper_mark_eV": -2.4}, "Al 3p": {"electrons_per_atom": 2.7, "centre_eV": -4.33, "lower_mark_eV": -8.2, "upper_mark_eV": -0.8}, "Si 3p": {"electrons_per_atom": 3.4, "centre_eV": -4.45, "lower_mark_eV": -7.6, "upper_mark_eV": -0.7}}, "states_at_the_fermi_level_per_eV_per_atom": 0.25, "mean_states_per_eV_per_atom_in_ranges_from_the_fermi_level": {"−1.5 to 0 eV": 0.31, "−0.3 to 0 eV": 0.26, "0 to 0.3 eV": 0.24, "0 to 1.5 eV": 0.23}, "shares_at_the_fermi_level_percent": {"Cu 3d": 25, "Al 3p": 25, "Si 3p": 17, "the rest": 33}, "states_at_the_fermi_level_per_eV_per_atom_of_its_element": {"Cu 3d": 0.085, "Al 3p": 0.34, "Si 3p": 0.47}}, "ground_state": {"method": "r²SCAN", "program": "our DFT code", "energy_above_hull_meV_per_atom": 32, "magnetic_order": "none"}, "notes_on_the_results": {"notes": ["Within 1.5 eV of the Fermi level the density of states, per eV and atom and averaged over about 0.1 eV, is highest (0.38) at the lower end of that range. Within 1.5 eV of the Fermi level it is lowest (0.19) at +0.75 eV."]}, "run_times": {"this_property": ["Our DFT code, r²SCAN single point with density of states (11 atoms, 700 k-points, 4,332-point k-mesh for the density of states): 73 s on 16 vCPUs (AMD EPYC)."]}}